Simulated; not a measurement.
{"formula": "Tl4AgPu3S8", "space_group": "R-3m", "property": "electric field gradients and quadrupole couplings", "method": {"name": "r²SCAN+rVV10", "program": "dft", "known_error": "In our tests on 74 crystals, none a known magnet or with a U, 83 quadrupole couplings lay typically 10% from the measured ones, but small ones can be far off, and in four salts with nearly degenerate d orbitals Fe's Mössbauer splittings were mostly 1.6 to 3 times too large."}, "notes": ["The gradients are for atoms at rest. Vzz is the tensor's principal value of largest size. A coupling is the size of eQVzz/h, for the isotope's tabulated quadrupole moment Q (Stone, IAEA, INDC(NDS)-0833, 2021). A site's number counts its element's sites in the structure's order.", "Spin–orbit coupling is left out, which can move the gradients at and beside Tl and Pu. In our tests it moved some heavy elements' by next to nothing, and Bi's in Bi₂Se₃ by over half.", "We haven't compared a gradient at Tl1 and Tl2 with measurement, so the known error doesn't cover it.", "The gradients are those of the magnetic state, whose order, uneven filling of the orbitals or slight distortion can give a site a gradient or an asymmetry that the structure's symmetry forbids. Where it makes a site's atoms differ, the largest is given. An NQR line leaves out the hyperfine field of that order, which would split it.", "The remaining notes are on the crystal's structure and ground state.", "A partly filled 5f shell has several states in r²SCAN, and a calculation can end in one that is up to 0.1 eV per atom above the lowest, with another gap and another ranking of the magnetic orders.", "r²SCAN puts the filled 5f levels of plutonium too high and the empty ones too low, which can close a gap, and then makes its magnetic order unreliable.", "r²SCAN+rVV10 can give a metal moments that are too large, or that the real one lacks, and can choose the wrong order."], "caution": "Some of these results are doubtful; see the notes after them.", "values": {"sites": {"Tl1": {"Vzz_1e21_V_per_m2": -7.89, "asymmetry": 0.0}, "Tl2": {"Vzz_1e21_V_per_m2": -6.77, "asymmetry": 0.02}, "Ag": {"Vzz_1e21_V_per_m2": 1.43, "asymmetry": 0.0}, "Pu": {"Vzz_1e21_V_per_m2": null}, "S1": {"Vzz_1e21_V_per_m2": 0.59, "asymmetry": 0.0, "Vzz_axis": "along c", "isotope": "33S", "quadrupole_coupling_size_MHz": 0.994, "highest_NQR_line_MHz": 0.497}, "S2": {"Vzz_1e21_V_per_m2": 2.97, "asymmetry": 0.13, "Vzz_axis": "at 71° to its shortest bond (to Pu)", "isotope": "33S", "quadrupole_coupling_size_MHz": 4.98, "highest_NQR_line_MHz": 2.5}}}, "structure": {"cell": {"a": 8.002, "c": 22.145}, "sites": [["Tl", "3a", 0, 0, 0], ["Tl", "9e", 0.5, 0, 0], ["Ag", "3b", 0, 0, 0.5], ["Pu", "9d", 0.5, 0, 0.5], ["S", "6c", 0, 0, 0.2348], ["S", "18h", 0.1627, 0.8373, 0.1]], "relaxed_in": "r²SCAN+rVV10", "starting_structure": "a calculated one from the Alexandria database"}, "ground_state": {"method": "r²SCAN+rVV10", "program": "dft", "energy_above_hull_meV_per_atom": 41, "magnetic_order": "ferromagnetic", "kind_of_order_is_decided_in_this_method": false}, "notes_on_the_results": {"notes": ["In 10²¹ V/m², Vzz comes out as +18.5 (asymmetry 0.24) at Pu. That isn't given as a value, since the f shell may be partly filled, and this calculation can't be relied on for which of its orbitals are filled.", "By Löwdin's projections, S1's p orbital along the axis of Vzz holds 1.50 electrons, and the two across it 1.51 each on average; S2's p orbital along the axis of Vzz holds 1.50 electrons, and the two across it 1.54 each on average. These counts move charge from anions to cations, so they compare only between sites with like neighbours, and to about 0.03 electron. In our tests an imbalance of under 0.2 electron followed the gradient poorly.", "At Tl1, Tl2 and Ag, a coarser mesh of k-points may change the gradient by up to a quarter, or by 0.04 × 10²¹ V/m² where it is small.", "The remaining notes are on the crystal's structure and ground state.", "The ground state's moments on plutonium are the spins alone, without the orbital moments that spin–orbit coupling brings. The real moments on plutonium, and their order, may be quite different, or they may vanish.", "The magnetic order is undecided, since the lowest states are too close to rank with confidence.", "Spin–orbit coupling takes the ground state's density of states at the Fermi level from 0.56 to 0.71 per eV per atom. So large a change may come from a sharp peak, and is then unreliable."]}, "run_times": {"this_property": ["r²SCAN+rVV10 single point with electric field gradients, 2 runs (16 atoms, spin-polarised): 7.6 min (6×6×6 k-mesh) and 9.1 min (448 k-points) on 16 vCPUs (Intel Xeon).", "r²SCAN+rVV10 single point (16 atoms, 784 k-points, spin-polarised): 10 min on 32 vCPUs (Intel Xeon).", "Together these used 10 vCPU-hours."]}}